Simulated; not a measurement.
{"material": "amorphous SiO₂/largely crystalline HfO₂ with an oxide layer of 50% Li and 50% Sc", "family": "dipole layers between amorphous silica and largely crystalline hafnia", "design": {"dopant": "Sc", "codopant": "Li", "share": 50}, "added_cations_1e14_per_cm2": {"Li": 3.63, "Sc": 3.63}, "method": "Learned potentials made this structure. NEP89 quenched the two films, and PET-MAD relaxed them, and then, with every mass set to 25 u, melted the middle of the stack at 5000 K, held it at 3200 K for 4.5 ps, cooled it to 1400 K in 9 ps and then to 100 K, and relaxed it. r²SCAN at 500 eV (PAW, Γ point, dipole correction) then relaxed it for up to 12 steps, towards 0.12 eV/Å. Atoms tagged 0 stayed where the potentials put them, and those tagged 2 moved as one body. The undoped stacks' and crystalline oxides' values were calculated beforehand in the DFT code, with the same PAW files. A threshold shift is the vacuum step of a blank, which is the same stack with a layer of HfO₂, less this stack's.", "check_against_measurements": "This method missed its check: for six elements, differences between mean shifts were 0.32 V off, where 0.25 was allowed and predicting no change gives 0.44. That supports a large change's direction, and not its size. The other quantities are unchecked. No measured shift was compared for Li. Measured with Sc alone, in other stacks: −0.05 V for a whole film of its oxide, with fixed charge taken out (Adachi et al., ECS Transactions 11(4), 157, 2007).", "limits": "There is no silicon channel, gate metal or fixed charge, and the layer was put at the interface by hand. The potentials have no explicit long-range electrostatics. PET-MAD's energies favour large dipoles more than r²SCAN's do, so it probably exaggerates differences between layers. The slab's free faces can set its gap. The melt's height is fixed by an assumed volume for each oxide, which the added thickness mostly repeats.", "note": "This is one small glass. Its step scatters from glass to glass by 0.6 to 1.2 V, depending on the layer, so only the mean of many is a prediction. A state's shares are as the DFT code divides it among the atoms, and another division would give other shares.", "zero_of_the_shifts": "The blank only adds HfO₂ to HfO₂, which should shift nothing, yet its vacuum step lies 0.26 ± 0.05 V from that of the stack with no layer, for an unknown cause. So the zero of these shifts is unsure by about that much, and those from the blank were mostly more negative than the measured ones.", "threshold_shift_of_all_cells_V": {"mean": -0.654, "standard_error": 0.082, "cells": 128, "mean_from_the_stack_with_no_layer": -0.389}, "r2SCAN": {"vacuum_step_hafnia_less_silica_eV": 0.256, "slab_gap_eV": 3.842, "highest_filled_state_shares": {"O": 0.94, "Si": 0.0, "Hf": 0.04, "Li": 0.0, "Sc": 0.02}, "lowest_empty_state_shares": {"O": 0.67, "Si": 0.29, "Hf": 0.0, "Li": 0.02, "Sc": 0.01}, "threshold_shift_V": -1.933, "largest_force_left_eV_per_angstrom": 0.079, "dopants": {"Li": {"effective_coordination_number": 2.66, "oxygen_bond_angstrom": 1.906, "share_of_its_oxygens_on_Si": 0.9, "share_of_its_oxygens_on_Hf": 0.2}, "Sc": {"effective_coordination_number": 4.53, "oxygen_bond_angstrom": 2.059, "share_of_its_oxygens_on_Si": 0.58, "share_of_its_oxygens_on_Hf": 0.63}}, "Si_O_Si_bridges": 40, "oxygens_on_one_Si": 17, "O_O_bonds": 0}, "structure_from_the_learned_potentials": {"cell_angstrom": [10.5, 10.5, 28.0], "elements": "O O O O Si O O Si Si Si O O Si O O O O Si Si O O O O O Si Si O Si O O O O O Si Si Si O Si Si Si Si O O O O O O Si O O O O O O O O O O Si Si Si O O Si O O Si O O O Si O O O Hf O O Hf O O O Hf O O Hf O Hf Hf O O O O Hf Hf Hf O O O Hf Hf O O O O O O O Hf Hf Hf Hf O O Hf Hf O O O O Hf O O Hf Hf O Hf O Hf O O O Hf O O O O O O Hf O O O O O Li O Sc Li O Sc O O O Li O Sc Li O O Sc", "tags": "0100101111100111011011101001101010000000011100100110101000010000011011102121121212222122211211122112222222111111122211111211211212121212222212111111111111111111", "positions_angstrom": [[6.782, 2.084, 7.398], [10.382, 6.018, 12.57], [2.41, 1.189, 8.195], [6.141, 0.869, 5.158], [2.973, 7.408, 13.104], [6.708, 7.78, 6.426], [5.437, 0.05, 14.229], [0.656, 2.826, 15.494], [9.464, 6.299, 9.074], [5.801, 1.578, 13.734], [6.184, 8.078, 13.843], [4.824, 8.987, 5.279], [7.979, 6.825, 6.844], [6.358, 3.782, 10.958], [5.689, 9.691, 11.711], [4.298, 6.417, 13.208], [10.348, 5.186, 8.08], [2.305, 0.505, 9.674], [4.774, 4.148, 11.096], [9.706, 1.882, 7.8], [1.246, 1.519, 10.453], [8.776, 8.996, 13.392], [1.361, 4.791, 10.811], [5.014, 4.557, 7.595], [5.168, 0.574, 11.022], [10.426, 5.354, 6.464], [1.465, 5.712, 6.012], [10.245, 1.591, 11.25], [2.001, 9.447, 9.303], [2.702, 5.34, 8.29], [10.443, 7.034, 10.16], [10.083, 3.88, 5.908], [9.609, 3.056, 11.518], [9.359, 0.531, 8.635], [7.016, 2.098, 5.785], [4.957, 0.007, 5.886], [5.346, 5.989, 5.336], [6.513, 0.741, 8.255], [1.21, 9.049, 7.918], [5.143, 7.518, 5.946], [9.977, 2.309, 6.254], [4.804, 5.645, 10.171], [10.354, 0.727, 12.574], [1.906, 7.205, 14.259], [9.336, 6.486, 5.969], [7.905, 10.429, 8.273], [3.648, 0.472, 10.516], [2.366, 6.455, 7.163], [0.948, 1.643, 5.919], [5.203, 1.666, 12.195], [6.067, 1.033, 9.761], [7.331, 5.355, 7.034], [2.17, 7.205, 11.682], [8.602, 1.874, 5.445], [3.925, 3.487, 9.765], [1.222, 7.476, 7.708], [6.362, 3.542, 5.385], [3.753, 7.246, 6.809], [2.174, 0.802, 6.599], [5.237, 9.291, 13.242], [5.979, 4.816, 6.315], [10.334, 9.829, 8.194], [5.356, 10.391, 7.484], [4.13, 4.898, 8.911], [1.809, 9.721, 6.571], [3.684, 8.876, 13.168], [5.843, 6.427, 13.719], [3.577, 0.885, 5.778], [9.288, 0.815, 10.192], [7.413, 1.632, 13.61], [0.921, 6.221, 11.287], [8.545, 7.534, 8.164], [7.716, 5.658, 21.015], [9.584, 4.339, 18.804], [2.464, 6.777, 21.312], [0.858, 6.77, 17.232], [0.156, 4.253, 16.294], [9.466, 1.526, 21.313], [7.967, 1.807, 17.14], [7.714, 8.184, 20.823], [5.999, 2.267, 19.204], [4.214, 4.194, 22.412], [4.206, 2.937, 20.829], [5.964, 8.15, 22.775], [2.464, 1.528, 21.313], [9.45, 7.05, 19.057], [5.966, 6.776, 21.307], [4.213, 9.443, 22.41], [2.467, 5.343, 22.842], [1.035, 3.765, 14.024], [7.665, 7.384, 17.072], [0.711, 8.184, 20.826], [7.643, 8.486, 18.781], [3.255, 3.58, 14.343], [4.145, 2.875, 18.641], [5.967, 5.342, 22.836], [0.712, 2.934, 20.831], [4.246, 7.262, 17.148], [8.95, 0.432, 13.961], [5.965, 1.526, 21.312], [9.465, 2.899, 22.784], [2.462, 8.15, 22.781], [5.964, 0.09, 22.838], [2.465, 0.092, 22.84], [4.214, 0.411, 21.02], [7.714, 2.934, 20.828], [5.98, 9.525, 18.6], [9.358, 5.82, 17.367], [7.826, 2.994, 18.634], [0.669, 3.164, 18.807], [4.304, 8.469, 18.781], [2.524, 7.055, 19.183], [9.31, 9.579, 18.624], [0.714, 9.439, 22.411], [7.715, 9.438, 22.409], [9.465, 0.089, 22.84], [2.307, 4.262, 18.557], [2.657, 9.544, 18.588], [6.008, 6.951, 19.165], [9.534, 0.586, 17.228], [0.75, 9.812, 17.048], [7.715, 0.409, 21.022], [2.742, 5.842, 17.426], [5.983, 6.01, 17.213], [9.464, 8.147, 22.778], [0.788, 8.426, 18.52], [9.384, 6.51, 15.36], [7.716, 4.192, 22.408], [8.628, 9.922, 15.778], [9.464, 5.341, 22.838], [9.502, 1.752, 19.2], [0.715, 4.191, 22.415], [2.368, 1.769, 19.212], [5.964, 2.902, 22.78], [4.631, 4.646, 17.734], [0.715, 0.408, 21.02], [0.717, 5.656, 21.022], [2.463, 2.901, 22.785], [9.467, 6.775, 21.309], [4.206, 8.186, 20.826], [0.654, 1.966, 17.202], [4.214, 5.66, 21.021], [6.975, 5.76, 12.793], [4.081, 1.555, 17.269], [0.498, 4.029, 12.287], [8.388, 5.407, 9.89], [2.354, 0.702, 17.351], [9.459, 7.773, 12.242], [2.83, 5.054, 15.561], [0.638, 5.769, 14.672], [9.996, 1.706, 15.146], [7.523, 4.735, 17.525], [5.031, 2.693, 14.577], [6.995, 4.395, 9.108], [2.208, 2.176, 15.385], [8.062, 4.509, 11.679], [1.935, 3.403, 9.893], [6.002, 5.923, 15.229], [3.866, 3.991, 12.394], [8.195, 8.094, 15.044]]}, "structure_after_r2SCAN": {"cell_angstrom": [10.5, 10.5, 28.0], "elements": "O O O O Si O O Si Si Si O O Si O O O O Si Si O O O O O Si Si O Si O O O O O Si Si Si O Si Si Si Si O O O O O O Si O O O O O O O O O O Si Si Si O O Si O O Si O O O Si O O O Hf O O Hf O O O Hf O O Hf O Hf Hf O O O O Hf Hf Hf O O O Hf Hf O O O O O O O Hf Hf Hf Hf O O Hf Hf O O O O Hf O O Hf Hf O Hf O Hf O O O Hf O O O O O O Hf O O O O O Li O Sc Li O Sc O O O Li O Sc Li O O Sc", "tags": "0100101111100111011011101001101010000000011100100110101000010000011011102121121212222122211211122112222222111111122211111211211212121212222212111111111111111111", "positions_angstrom": [[6.782, 2.084, 7.398], [10.587, 6.066, 12.565], [2.41, 1.189, 8.195], [6.141, 0.869, 5.158], [3.209, 7.419, 13.035], [6.708, 7.78, 6.426], [5.591, 0.122, 14.18], [0.945, 2.898, 15.469], [9.525, 6.325, 9.087], [5.998, 1.636, 13.68], [6.412, 8.19, 13.751], [4.824, 8.987, 5.279], [7.979, 6.825, 6.844], [6.446, 3.848, 10.971], [5.831, 9.764, 11.648], [4.572, 6.463, 13.157], [10.348, 5.186, 8.08], [2.356, 0.494, 9.672], [4.862, 4.188, 11.08], [9.706, 1.882, 7.8], [1.31, 1.526, 10.428], [9.016, 9.06, 13.428], [1.485, 4.807, 10.763], [5.014, 4.557, 7.595], [5.227, 0.628, 11.008], [10.426, 5.354, 6.464], [1.465, 5.712, 6.012], [10.325, 1.602, 11.234], [2.03, 9.443, 9.288], [2.702, 5.34, 8.29], [10.557, 7.037, 10.138], [10.083, 3.88, 5.908], [9.747, 3.086, 11.514], [9.359, 0.531, 8.635], [7.016, 2.098, 5.785], [4.957, 0.007, 5.886], [5.346, 5.989, 5.336], [6.513, 0.741, 8.255], [1.21, 9.049, 7.918], [5.143, 7.518, 5.946], [9.977, 2.309, 6.254], [4.879, 5.663, 10.116], [10.497, 0.736, 12.542], [2.18, 7.225, 14.217], [9.336, 6.486, 5.969], [7.905, 10.429, 8.273], [3.703, 0.474, 10.512], [2.366, 6.455, 7.163], [0.948, 1.643, 5.919], [5.299, 1.723, 12.174], [6.082, 1.113, 9.735], [7.331, 5.355, 7.034], [2.38, 7.186, 11.627], [8.602, 1.874, 5.445], [3.987, 3.495, 9.775], [1.222, 7.476, 7.708], [6.362, 3.542, 5.385], [3.753, 7.246, 6.809], [2.174, 0.802, 6.599], [5.419, 9.361, 13.187], [5.979, 4.816, 6.315], [10.334, 9.829, 8.194], [5.356, 10.391, 7.484], [4.13, 4.898, 8.911], [1.809, 9.721, 6.571], [3.878, 8.905, 13.095], [6.111, 6.542, 13.69], [3.577, 0.885, 5.778], [9.333, 0.847, 10.189], [7.608, 1.64, 13.522], [1.081, 6.241, 11.259], [8.545, 7.534, 8.164], [8.116, 5.84, 20.985], [9.979, 4.486, 18.787], [2.864, 6.959, 21.281], [1.224, 6.902, 17.196], [0.454, 4.343, 16.246], [9.866, 1.707, 21.283], [8.343, 1.945, 17.108], [8.114, 8.366, 20.793], [6.38, 2.422, 19.163], [4.614, 4.375, 22.381], [4.606, 3.118, 20.798], [6.364, 8.331, 22.744], [2.864, 1.71, 21.283], [9.85, 7.208, 19.035], [6.366, 6.957, 21.276], [4.613, 9.624, 22.379], [2.867, 5.525, 22.811], [1.312, 3.826, 13.999], [8.045, 7.501, 17.083], [1.111, 8.365, 20.795], [8.017, 8.646, 18.764], [3.514, 3.647, 14.347], [4.523, 3.032, 18.603], [6.367, 5.523, 22.805], [1.112, 3.116, 20.8], [4.63, 7.404, 17.113], [9.166, 0.49, 14.007], [6.365, 1.708, 21.281], [9.865, 3.08, 22.753], [2.862, 8.332, 22.751], [6.364, 0.272, 22.808], [2.865, 0.274, 22.809], [4.614, 0.593, 20.989], [8.114, 3.115, 20.797], [6.36, 9.678, 18.541], [9.722, 5.954, 17.379], [8.208, 3.131, 18.599], [1.054, 3.294, 18.774], [4.689, 8.622, 18.743], [2.908, 7.22, 19.14], [9.691, 9.726, 18.631], [1.114, 9.621, 22.38], [8.115, 9.62, 22.378], [9.865, 0.27, 22.81], [2.672, 4.414, 18.514], [3.055, 9.699, 18.506], [6.392, 7.114, 19.137], [9.892, 0.7, 17.224], [1.105, 9.938, 17.012], [8.115, 0.591, 20.991], [3.118, 5.993, 17.394], [6.358, 6.153, 17.217], [9.864, 8.329, 22.747], [1.171, 8.558, 18.486], [9.692, 6.607, 15.354], [8.116, 4.374, 22.378], [8.912, 9.998, 15.816], [9.864, 5.523, 22.807], [9.897, 1.896, 19.165], [1.115, 4.372, 22.384], [2.752, 1.918, 19.16], [6.364, 3.083, 22.749], [5.0, 4.81, 17.723], [1.115, 0.589, 20.99], [1.117, 5.838, 20.991], [2.863, 3.082, 22.755], [9.867, 6.956, 21.278], [4.606, 8.368, 20.795], [0.996, 2.096, 17.149], [4.614, 5.842, 20.99], [7.232, 5.85, 12.767], [4.426, 1.778, 17.179], [0.675, 4.041, 12.291], [8.457, 5.451, 9.916], [2.728, 0.852, 17.284], [9.621, 7.78, 12.286], [3.14, 5.123, 15.561], [0.896, 5.816, 14.649], [10.282, 1.786, 15.103], [7.891, 4.867, 17.514], [5.326, 2.811, 14.517], [6.944, 4.643, 9.193], [2.489, 2.208, 15.316], [8.188, 4.506, 11.683], [2.016, 3.356, 9.934], [6.372, 6.13, 15.215], [3.964, 4.064, 12.373], [8.455, 8.15, 15.076]]}, "run_times": ["melt and quench of 2 cells with the learned potential PET-MAD, 64 runs (160 atoms): 2,253 to 5,041 s each on 4 vCPUs (AMD EPYC, Intel Xeon).", "r²SCAN relaxation, 128 runs (160 atoms): 98 to 742 s each on 16 vCPUs (AMD EPYC, Intel Xeon).", "HSE06 single point, 4 runs (160 atoms): 437 to 565 s each on 16 vCPUs (AMD EPYC)."]}